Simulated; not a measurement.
{"material": "amorphous SiO₂/largely crystalline HfO₂ with an oxide layer of 75% Dy and 25% Al", "family": "dipole layers between amorphous silica and largely crystalline hafnia", "design": {"dopant": "Dy", "codopant": "Al", "share": 25}, "added_cations_1e14_per_cm2": {"Al": 1.81, "Dy": 5.44}, "method": "Learned potentials made this structure. NEP89 quenched the two films, and PET-MAD relaxed them, and then, with every mass set to 25 u, melted the middle of the stack at 5000 K, held it at 3200 K for 4.5 ps, cooled it to 1400 K in 9 ps and then to 100 K, and relaxed it. r²SCAN in our DFT code at 500 eV (PAW, Γ point, dipole correction) then relaxed it for up to 12 steps, towards 0.12 eV/Å. Atoms tagged 0 stayed where the potentials put them, and those tagged 2 moved as one body. The undoped stacks' and crystalline oxides' values were calculated beforehand in our DFT code, with the same PAW files. A threshold shift is the vacuum step of a blank, which is the same stack with a layer of HfO₂, less this stack's. The learned potential is poor for open 4f shells, so it melted Y in place of Dy, and only the DFT relaxation tells the two apart. There Dy is trivalent, with its 4f electrons held in the core, so their levels are left out of the gap.", "check_against_measurements": "This method missed its check: for six elements, differences between mean shifts were 0.32 V off, where 0.25 was allowed and predicting no change gives 0.44. That supports a large change's direction, and not its size. The other quantities are unchecked. Measured with Al alone, in other stacks: +40 mV for each 10¹⁴/cm² (Suarez-Segovia et al., IEEE Electron Device Letters), and +0.12 V for 0.56 nm of its oxide (Zheng et al., IEEE Transactions on Electron Devices, 2022). Measured with Dy alone, in other stacks: about −0.25 V from a 1 nm cap, of which an unknown share reached the interface (Van Elshocht et al., Journal of Vacuum Science and Technology B 27, 209, 2009).", "limits": "There is no silicon channel, gate metal or fixed charge, and the layer was put at the interface by hand. The potentials have no explicit long-range electrostatics. PET-MAD's energies favour large dipoles more than r²SCAN's do, so it probably exaggerates differences between layers. The slab's free faces can set its gap. The melt's height is fixed by an assumed volume for each oxide, which the added thickness mostly repeats.", "note": "This is one small glass. Its step scatters from glass to glass by 0.6 to 1.2 V, depending on the layer, so only the mean of many is a prediction. A state's shares are as our DFT code divides it among the atoms, and another division would give other shares.", "caution": "Some of these results are doubtful; see the notes after them.", "zero_of_the_shifts": "The blank only adds HfO₂ to HfO₂, which should shift nothing, yet its vacuum step lies 0.26 ± 0.05 V from that of the stack with no layer, for an unknown cause. So the zero of these shifts is unsure by about that much, and those from the blank were mostly more negative than the measured ones.", "threshold_shift_of_all_cells_V": {"mean": -0.287, "standard_error": 0.082, "cells": 128, "mean_from_the_stack_with_no_layer": -0.023}, "r2SCAN": {"vacuum_step_hafnia_less_silica_eV": -0.548, "slab_gap_eV": 3.578, "highest_filled_state_shares": {"O": 0.95, "Si": 0.0, "Hf": 0.05, "Dy": 0.0, "Al": 0.0}, "lowest_empty_state_shares": {"O": 0.51, "Si": 0.02, "Hf": 0.36, "Dy": 0.11, "Al": 0.0}, "threshold_shift_V": -0.542, "largest_force_left_eV_per_angstrom": 0.23, "dopants": {"Al": {"effective_coordination_number": 3.92, "oxygen_bond_angstrom": 1.757, "share_of_its_oxygens_on_Si": 0.88, "share_of_its_oxygens_on_Hf": 0.12}, "Dy": {"effective_coordination_number": 5.58, "oxygen_bond_angstrom": 2.298, "share_of_its_oxygens_on_Si": 0.35, "share_of_its_oxygens_on_Hf": 0.81}}, "Si_O_Si_bridges": 39, "oxygens_on_one_Si": 17, "O_O_bonds": 0}, "structure_from_the_learned_potentials": {"cell_angstrom": [10.5, 10.5, 29.0], "elements": "O O O Si O O Si Si O O O O O O Si O O Si Si O O O Si O O Si Si Si Si O O O Si Si O O O O O O O O O Si O Si O O O O O O Si Si Si O Si O Si O Si O O Si O Si Si O O O O O O O Hf Hf O O O Hf O O O Hf O Hf Hf O O O O Hf O Hf O O Hf O Hf O Hf O O Hf O Hf O O O O O O Hf O O O O Hf Hf Hf O O O O O Hf O Hf O O O Hf Hf Hf O O Hf O Hf O O O O O Dy Dy O O O Dy O O O Al O Dy O O Dy Dy O Al O O", "tags": "01010100010011000111100111110000001010000111001100110011100000001111001121211112211112222111111121111222212212222111221122211112121121122122112111111111111111111111", "positions_angstrom": [[1.491, 1.993, 8.823], [2.115, 4.382, 10.098], [9.067, 2.102, 5.317], [4.137, 1.216, 11.415], [9.126, 8.83, 7.475], [6.277, 5.591, 10.561], [10.117, 4.784, 8.199], [3.852, 3.66, 6.486], [1.049, 8.034, 7.542], [4.326, 10.493, 10.283], [8.272, 7.332, 5.475], [5.706, 0.946, 8.044], [7.314, 2.019, 9.884], [0.226, 10.221, 8.78], [5.2, 6.271, 7.101], [8.322, 10.027, 5.28], [3.523, 3.583, 8.046], [0.567, 0.972, 9.711], [1.094, 9.272, 16.315], [2.213, 8.276, 15.562], [7.718, 8.064, 11.121], [2.605, 4.09, 5.574], [10.39, 8.672, 8.478], [1.338, 0.27, 10.959], [9.012, 6.023, 11.703], [8.427, 2.023, 11.085], [6.546, 9.103, 10.902], [0.785, 4.743, 10.978], [1.323, 4.971, 5.949], [8.034, 4.657, 5.671], [4.728, 7.453, 6.095], [4.507, 6.543, 8.548], [7.152, 0.854, 8.795], [3.943, 8.838, 6.391], [2.571, 8.473, 10.104], [4.949, 4.838, 6.396], [10.151, 4.805, 9.786], [9.481, 3.463, 7.495], [6.614, 1.457, 5.598], [8.233, 0.871, 7.576], [0.058, 4.29, 5.209], [7.102, 10.023, 9.709], [3.193, 0.498, 12.629], [3.872, 9.14, 9.523], [1.112, 4.947, 7.577], [1.286, 8.006, 5.929], [9.826, 1.841, 10.243], [3.506, 2.345, 10.46], [4.82, 10.1, 5.964], [6.773, 6.34, 7.362], [8.161, 3.396, 11.87], [10.061, 7.877, 9.874], [9.26, 3.594, 5.878], [5.319, 1.043, 6.454], [2.644, 3.07, 9.306], [5.302, 8.227, 10.066], [1.78, 10.202, 12.405], [9.29, 6.03, 7.56], [9.034, 8.709, 5.85], [0.013, 8.662, 5.201], [8.076, 6.075, 6.478], [2.578, 8.879, 5.541], [1.52, 6.485, 5.452], [8.101, 0.973, 5.954], [5.159, 1.927, 12.397], [5.07, 6.498, 10.086], [9.243, 7.548, 11.279], [0.474, 3.657, 12.076], [3.565, 8.89, 7.97], [4.25, 2.17, 6.058], [0.676, 0.281, 13.436], [8.492, 0.712, 12.084], [6.949, 5.437, 23.093], [0.947, 8.637, 17.782], [4.237, 5.674, 23.192], [9.611, 6.755, 19.622], [0.145, 4.583, 15.204], [6.096, 8.344, 16.354], [5.022, 3.93, 14.684], [4.353, 1.771, 23.232], [8.261, 0.322, 23.234], [0.808, 3.1, 17.16], [3.004, 5.37, 17.231], [7.481, 1.453, 16.084], [1.443, 0.237, 19.596], [7.018, 7.364, 22.406], [1.455, 3.63, 21.623], [5.315, 7.387, 23.625], [0.035, 3.554, 23.212], [9.59, 5.21, 18.453], [2.065, 8.585, 12.662], [5.859, 9.028, 14.34], [6.663, 5.47, 13.276], [9.236, 10.08, 13.552], [8.291, 1.565, 20.875], [6.42, 0.303, 19.646], [9.611, 9.144, 23.028], [1.106, 7.313, 19.92], [2.064, 1.579, 18.089], [2.607, 5.766, 14.58], [7.4, 1.969, 19.133], [8.077, 8.122, 23.799], [8.364, 6.247, 21.261], [9.227, 5.174, 22.786], [5.744, 2.021, 21.799], [2.423, 8.978, 19.116], [2.767, 2.18, 22.15], [4.947, 5.461, 21.378], [1.363, 0.351, 16.419], [2.383, 5.086, 22.629], [3.032, 0.063, 23.392], [8.536, 9.078, 21.317], [6.439, 3.942, 21.644], [3.381, 2.637, 16.708], [3.221, 9.36, 21.014], [7.766, 10.266, 17.041], [10.31, 6.834, 23.272], [4.226, 9.001, 22.862], [3.994, 6.932, 16.42], [9.546, 4.045, 16.912], [4.684, 3.721, 23.707], [5.545, 0.082, 23.352], [8.072, 3.361, 22.691], [8.277, 6.328, 15.879], [3.493, 0.122, 18.176], [6.764, 5.143, 15.284], [6.529, 3.701, 19.646], [9.438, 1.866, 22.569], [3.953, 8.069, 18.062], [0.259, 0.416, 23.179], [8.578, 7.835, 18.385], [8.217, 8.266, 16.516], [6.881, 0.181, 21.726], [2.117, 4.121, 15.882], [2.217, 2.869, 14.289], [2.93, 7.414, 23.088], [1.74, 0.284, 21.658], [8.728, 2.297, 17.661], [1.347, 6.891, 21.88], [5.852, 8.835, 21.459], [0.401, 1.988, 21.146], [0.138, 5.213, 21.163], [0.889, 8.86, 21.995], [2.755, 3.042, 19.377], [0.883, 7.098, 14.155], [4.497, 3.841, 18.198], [7.874, 3.562, 15.665], [5.908, 9.453, 12.329], [7.794, 8.93, 14.397], [5.502, 9.965, 17.887], [1.196, 6.17, 11.746], [3.9, 6.422, 11.242], [5.714, 0.394, 15.169], [2.378, 7.383, 11.368], [10.188, 8.811, 15.444], [4.372, 5.399, 13.257], [8.991, 1.206, 14.734], [5.519, 5.583, 16.812], [4.202, 1.949, 14.465], [0.132, 2.637, 13.828], [6.031, 1.955, 17.509], [7.548, 5.059, 11.791], [9.916, 8.35, 12.54], [4.823, 7.256, 14.421]]}, "structure_after_r2SCAN": {"cell_angstrom": [10.5, 10.5, 29.0], "elements": "O O O Si O O Si Si O O O O O O Si O O Si Si O O O Si O O Si Si Si Si O O O Si Si O O O O O O O O O Si O Si O O O O O O Si Si Si O Si O Si O Si O O Si O Si Si O O O O O O O Hf Hf O O O Hf O O O Hf O Hf Hf O O O O Hf O Hf O O Hf O Hf O Hf O O Hf O Hf O O O O O O Hf O O O O Hf Hf Hf O O O O O Hf O Hf O O O Hf Hf Hf O O Hf O Hf O O O O O Dy Dy O O O Dy O O O Al O Dy O O Dy Dy O Al O O", "tags": "01010100010011000111100111110000001010000111001100110011100000001111001121211112211112222111111121111222212212222111221122211112121121122122112111111111111111111111", "positions_angstrom": [[1.491, 1.993, 8.823], [2.086, 4.288, 10.191], [9.067, 2.102, 5.317], [4.2, 1.238, 11.402], [9.126, 8.83, 7.475], [6.364, 5.606, 10.396], [10.117, 4.784, 8.199], [3.852, 3.66, 6.486], [1.049, 8.034, 7.542], [4.321, 10.472, 10.285], [8.272, 7.332, 5.475], [5.706, 0.946, 8.044], [7.31, 2.036, 9.841], [0.195, 10.227, 8.758], [5.2, 6.271, 7.101], [8.322, 10.027, 5.28], [3.523, 3.583, 8.046], [0.568, 0.971, 9.683], [1.152, 9.623, 15.985], [2.269, 8.576, 15.353], [7.73, 8.082, 11.13], [2.605, 4.09, 5.574], [10.39, 8.672, 8.478], [1.446, 0.249, 10.839], [9.046, 6.039, 11.681], [8.417, 2.061, 11.048], [6.57, 9.117, 10.847], [0.742, 4.656, 11.075], [1.323, 4.971, 5.949], [8.034, 4.657, 5.671], [4.728, 7.453, 6.095], [4.507, 6.543, 8.548], [7.152, 0.854, 8.795], [3.943, 8.838, 6.391], [2.587, 8.391, 10.046], [4.949, 4.838, 6.396], [10.171, 4.76, 9.797], [9.481, 3.463, 7.495], [6.614, 1.457, 5.598], [8.233, 0.871, 7.576], [0.058, 4.29, 5.209], [7.134, 9.988, 9.633], [3.216, 0.572, 12.61], [3.877, 9.123, 9.523], [1.112, 4.947, 7.577], [1.286, 8.006, 5.929], [9.842, 1.828, 10.253], [3.604, 2.335, 10.391], [4.82, 10.1, 5.964], [6.773, 6.34, 7.362], [8.117, 3.444, 11.766], [10.065, 7.852, 9.844], [9.26, 3.594, 5.878], [5.319, 1.043, 6.454], [2.653, 3.054, 9.313], [5.324, 8.223, 10.043], [1.869, 10.199, 12.286], [9.29, 6.03, 7.56], [9.034, 8.709, 5.85], [0.013, 8.662, 5.201], [8.076, 6.075, 6.478], [2.578, 8.879, 5.541], [1.52, 6.485, 5.452], [8.101, 0.973, 5.954], [5.202, 1.979, 12.384], [5.114, 6.497, 10.054], [9.257, 7.558, 11.25], [0.413, 3.596, 12.214], [3.565, 8.89, 7.97], [4.25, 2.17, 6.058], [0.72, 0.291, 13.256], [8.379, 0.701, 11.967], [7.034, 5.76, 22.77], [0.944, 9.181, 17.505], [4.322, 5.997, 22.87], [9.729, 7.001, 19.359], [0.354, 5.427, 15.17], [6.206, 8.525, 16.234], [5.249, 3.996, 14.626], [4.439, 2.095, 22.91], [8.346, 0.646, 22.912], [0.691, 3.27, 16.401], [3.018, 5.684, 17.163], [7.629, 1.775, 15.84], [1.501, 0.589, 19.287], [7.104, 7.688, 22.084], [1.54, 3.953, 21.301], [5.4, 7.71, 23.303], [0.12, 3.878, 22.89], [9.7, 5.438, 18.22], [2.158, 8.607, 12.536], [5.896, 9.134, 14.208], [6.6, 5.589, 13.067], [9.245, 10.151, 13.398], [8.362, 1.908, 20.538], [6.442, 0.649, 19.323], [9.696, 9.468, 22.706], [1.229, 7.622, 19.569], [2.035, 1.905, 17.783], [2.834, 6.127, 14.542], [7.456, 2.282, 18.818], [8.162, 8.446, 23.477], [8.449, 6.57, 20.939], [9.312, 5.497, 22.464], [5.829, 2.344, 21.477], [2.461, 9.306, 18.816], [2.853, 2.504, 21.828], [5.032, 5.784, 21.056], [1.428, 0.729, 15.859], [2.468, 5.41, 22.307], [3.117, 0.387, 23.07], [8.621, 9.401, 20.995], [6.524, 4.266, 21.322], [3.377, 2.982, 16.535], [3.3, 9.703, 20.673], [7.871, 10.547, 16.782], [10.395, 7.157, 22.95], [4.312, 9.324, 22.54], [4.052, 7.164, 16.229], [9.512, 4.59, 16.489], [4.769, 4.045, 23.385], [5.63, 0.405, 23.03], [8.157, 3.684, 22.368], [8.371, 6.448, 15.846], [3.47, 0.499, 17.769], [6.754, 5.423, 15.067], [6.543, 3.997, 19.322], [9.523, 2.189, 22.247], [3.981, 8.445, 17.762], [0.344, 0.74, 22.857], [8.658, 8.095, 18.188], [8.271, 8.528, 16.36], [6.966, 0.504, 21.404], [2.19, 4.548, 15.72], [2.558, 3.422, 14.024], [3.015, 7.738, 22.766], [1.826, 0.608, 21.336], [8.757, 2.672, 17.333], [1.432, 7.215, 21.558], [5.937, 9.159, 21.137], [0.475, 2.312, 20.832], [0.229, 5.549, 20.847], [0.974, 9.184, 21.673], [2.614, 3.382, 19.08], [0.886, 7.266, 14.077], [4.546, 4.143, 18.006], [7.98, 3.868, 15.281], [5.897, 9.551, 12.224], [7.823, 8.99, 14.205], [5.525, 10.334, 17.532], [1.233, 6.112, 11.778], [3.953, 6.385, 11.206], [5.709, 0.462, 15.084], [2.402, 7.31, 11.317], [10.223, 9.063, 15.218], [4.312, 5.282, 13.168], [9.113, 1.336, 14.514], [5.516, 5.772, 16.65], [4.294, 2.104, 14.493], [0.554, 2.411, 14.033], [6.077, 2.238, 17.165], [7.561, 5.094, 11.678], [9.974, 8.4, 12.45], [5.041, 7.28, 14.312]]}, "notes_on_the_results": {"known_limit": "Where our DFT code holds a lanthanide's 4f shell in the core, it uses pslibrary's PAW files with an added f projector. That projector was set by agreement with VASP, so a repeat in VASP isn't wholly independent. "}, "run_times": ["melt and quench of 2 cells with the learned potential PET-MAD, 64 runs (164 atoms): 2,226 to 5,604 s each on 4 vCPUs (AMD EPYC, Intel Xeon).", "r²SCAN relaxation in our DFT code, 128 runs (164 atoms): 126 to 999 s each on 16 vCPUs (AMD EPYC, Intel Xeon).", "HSE06 single point in our DFT code, 4 runs (164 atoms): 630 to 1,630 s each on 16 vCPUs (AMD EPYC, Intel Xeon)."]}